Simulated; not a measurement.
{"formula": "BaNi(PO4)2", "space_group": "C2/m", "property": "refractive index and optical absorption", "method": {"name": "r²SCAN+U by independent particles, moved to HSE06's gap, without excitons, local fields, phonons or spin–orbit coupling", "program": "dft"}, "notes": ["The onsets share the error of HSE06's gap. In our tests on eight compounds of Cr, Fe, Co or Ni without moments, HSE06's gap was always wider than the measured one, by 0.5 to 2.3 eV, about as much as it lay above plain r²SCAN's.", "The remaining notes are on the crystal's structure and ground state.", "In a compound of low-spin Fe, Co or Ni without moments, the gap in r²SCAN+U can be too wide as well as too narrow."], "caution": "Some of these results are doubtful; see the notes after them.", "structure": {"cell": {"a": 7.827, "b": 5.102, "c": 7.645, "beta": 95.51}, "sites": [["Ba", "2a", 0, 0, 0], ["Ni", "2c", 0, 0, 0.5], ["P", "4i", 0.3724, 0, 0.688], ["O", "4i", 0.2349, 0, 0.5337], ["O", "4i", 0.3196, 0, 0.874], ["O", "8j", 0.0106, 0.2527, 0.3233]], "relaxed_in": "r²SCAN+U (U = 2.4 eV on Ni)", "starting_structure": "a calculated one from the Alexandria database"}, "values": {"refractive_index_at_long_wavelengths": 2.12, "electronic_permittivity": 4.48, "refractive_index_at_589_nm": 2.36, "refractive_index_at_589_nm_by_polarisation": {"at 38° from a": 2.16, "at 33° from c": 2.42, "along b": 2.48}, "birefringence_at_long_wavelengths": 0.166, "birefringence_at_589_nm": 0.323, "abbe_number": null, "onset_of_direct_absorption_at_1_per_μm_eV": 2.58, "onset_above_band_gap_eV": 0.43, "onset_of_direct_absorption_at_10_per_μm_eV": 2.69, "direct_absorption_at_589_nm_per_μm": 0, "efficiency_of_an_ideal_solar_cell_0.5_μm_thick_by_direct_absorption_percent": 9.8}, "ground_state": {"method": "r²SCAN+U", "program": "dft", "energy_above_hull_meV_per_atom": 127, "magnetic_order": "none", "kind_of_order_is_decided_in_this_method": false}, "notes_on_the_results": {"notes": ["The shift to HSE06's gap, of 1.18 eV, is probably set by d or f levels. It would then be false for the other transitions, and this spectrum far from the real one.", "Every transition is moved up by 1.18 eV, which makes the least direct gap 2.40 eV, as in HSE06. The band gap in HSE06 is 2.15 eV, and without phonons nothing is absorbed between the two.", "The transition across r²SCAN+U's least direct gap, at Γ, is forbidden or nearly so: its Kane energy 2|p|²/m is under 0.01 eV. No transition at that point up to 3.0 eV higher has a mean Kane energy of 1 eV.", "Some polarisation reaches 1 per μm at 2.56 eV, and at 2.73 eV all of them do, a spread of 0.17 eV. The first polarisation lies along b and the last at 38° from c, 90° apart.", "Up to 9 eV, the mean ε₂, smoothed, has peaks of 6.2 at 3.4 eV, 0.44 at 6.6 eV, 0.86 at 8.1 eV and 0.92 at 8.7 eV.", "The mean index rises by 0.4152 from 656 to 486 nm, for an Abbe number of 3.3, which doesn't count, since the crystal absorbs at or near those wavelengths.", "Sunlight (AM1.5G) offers 11.5 mA/cm² above the band gap of 2.15 eV, of which a film 500 nm thick on a mirror, with no reflection at its front, absorbs 5.8 by direct transitions. With only the radiative loss of a perfect absorber with that gap, a film's efficiency would be 9.8%.", "If this gap lies between the filled and the empty d levels of Ni, HSE06 may overstate it, since in pyrite it sets such levels over 1 eV farther apart than GW does (Zhang and Jiang, 2021, Front. Chem. 9, 747972). The onsets would then be too high, and the index too low.", "The remaining notes are on the crystal's structure and ground state.", "A rougher run with a net moment of 2 μB held in the primitive cell lay 41 meV per atom lower, so a state with moments probably lies lower."], "on_the_method": {"known_error": "In our test on pyrite, in which so large a shift was set by d levels, this method put the edge of absorption over 1 eV too high."}}, "run_times": {"this_property": ["HSE06 single point with band energies (12 atoms, 108 k-points, bands at 5 k-points): 25 s on 16 vCPUs (AMD EPYC).", "r²SCAN+U single point with independent-particle optics, 2 runs (12 atoms, 256 k-points): 34 s (1 k-point for the optics, 26 empty bands) and 9.4 min (45 empty bands) on 4 vCPUs (AMD EPYC).", "Together these used 47 vCPU-minutes."]}}